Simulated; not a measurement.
{"formula": "ScNi4Pt", "space_group": "F-43m", "property": "relaxed structure and formation energy", "method": {"name": "r²SCAN", "program": "dft", "known_error": "On magnetic metals in our tests, it missed measured formation enthalpies by 0.08 eV per atom and volumes by 2% on average. Its competing phases and elements may have used any of our builds. Put on one zero, their energies agreed within 0.13 meV per atom in nine of ten, but about one magnetic run in fifty ended in another state."}, "notes": ["A learned potential took the relaxation's first steps, and DFT finished it. No distortion of lower symmetry was looked for, except any that an order of spins or orbitals brings, so the crystal may be unstable against one.", "The values with spin–orbit coupling rest on a further run, with no atom moved and the spins started along c. All the others leave it out.", "The hull is built from a list of measured and predicted phases of these elements, in the same method. Most of those were relaxed by a learned potential and then loosely by DFT, which in a few left the potential's cell as it was.", "In our tests the cohesive energies of 22 transition metals missed by 0.4 eV per atom on average, and a compound carries its elements' errors in proportion.", "The states at the Fermi level are averaged over about 0.1 eV.", "The formation energy is relative to hcp Sc (ferromagnetic in r²SCAN, unlike the real metal; the moments lower that metal by about 40 meV per Sc atom), ferromagnetic fcc Ni and fcc Pt.", "Our list of phases has no other structure of this formula, so none was compared.", "r²SCAN can give a metal moments that are too large, or that the real one lacks, and can choose the wrong order."], "values": {"formation_energy_eV_per_atom": -0.436, "energy_above_hull_meV_per_atom": 18, "cohesive_energy_eV_per_atom": 5.16, "band_gap_eV": 0.0, "states_at_fermi_level_per_eV_per_atom": 0.96, "unenhanced_sommerfeld_coefficient_mJ_per_K2_per_mol_of_atoms": 2.26, "density_g_per_cm3": 10.43, "volume_Å3_per_atom": 12.59, "magnetic_order": "ferromagnetic", "kind_of_order_is_decided_in_this_method": true, "net_moment_μB_per_formula_unit": 1.89, "formation_energy_with_spin_orbit_eV_per_atom": -0.432, "band_gap_with_spin_orbit_eV": 0.0, "states_at_fermi_level_with_spin_orbit_per_eV_per_atom": 0.97, "dimensions_of_bonding": 3, "is_polar": false, "nearest_neighbours_Å": {"Ni–Ni": 2.35, "Ni–Pt": 2.78, "Sc–Ni": 2.78}, "neighbours": {"Sc": "12 Ni at 2.78 Å and 4 Pt at 2.91 Å", "Ni": "6 Ni (3 at 2.35 and 3 at 2.40 Å), 3 Pt at 2.78 Å and 3 Sc at 2.78 Å [icosahedron]", "Pt": "12 Ni at 2.78 Å and 4 Sc at 2.91 Å"}, "lowest_mixture_of_other_formulas": [{"formula": "ScNi2Pt", "space_group": "P4/mmm", "share_of_atoms": 0.667, "formation_energy_eV_per_atom": -0.682, "structure_is_from": "Alexandria"}, {"formula": "Ni", "share_of_atoms": 0.333}], "energy_above_that_mixture_meV_per_atom": 18}, "structure": {"cell": {"a": 6.711}, "sites": [["Sc", "4a", 0, 0, 0], ["Ni", "16e", 0.6237, 0.6237, 0.6237], ["Pt", "4c", 0.25, 0.25, 0.25]], "relaxed_in": "r²SCAN", "before_relaxation": {"source": "a calculated one from the Alexandria database", "space_group": "F-43m", "cell": {"a": 6.768}, "sites": [["Sc", "4a", 0, 0, 0], ["Ni", "16e", 0.6242, 0.6242, 0.6242], ["Pt", "4c", 0.25, 0.25, 0.25]]}}, "notes_on_the_results": {"notes": ["The relaxed crystal is itself among the listed phases, one from Alexandria."]}, "run_times": {"relaxation_and_ground_state": ["The learned potential PET-OMat, first guess at the structure, which DFT may not use (6 atoms): 10 s on 4 vCPUs (AMD EPYC).", "r²SCAN single point, 7 runs: from 7 s (6 atoms, 5×5×5 k-mesh, spin-polarised) to 49 s (12 atoms, 432 k-points, spin-polarised, light settings) on 4 vCPUs (AMD EPYC), summing to 2.1 min.", "r²SCAN single point, 3 runs (12 atoms, spin-polarised): from 14 s (432 k-points, light settings) to 22 s (864 k-points) on 16 vCPUs (AMD EPYC), summing to 54 s.", "r²SCAN relaxation (6 atoms, 8×8×8 k-mesh, spin-polarised, 6 steps): 21 s on 4 vCPUs (AMD EPYC).", "r²SCAN relaxation (12 atoms, 256 k-points, spin-polarised, 5 steps): 21 s on 16 vCPUs (AMD EPYC).", "r²SCAN single point, 2 runs (spin-polarised, light settings): 2.5 min (6 atoms, 9×9×9 k-mesh) and 8.6 min (12 atoms, 432 k-points) on 4 vCPUs (AMD EPYC).", "r²SCAN single point (12 atoms, 432 k-points, spin-polarised, light settings): 2.4 min on 16 vCPUs (AMD EPYC).", "r²SCAN single point with band energies (6 atoms, 12×12×12 k-mesh, bands at 108 k-points, spin-polarised): 31 s on 4 vCPUs (AMD EPYC).", "r²SCAN single point with density of states (6 atoms, 6×6×6 k-mesh, 12×12×12 k-mesh for the density of states, spin-polarised): 18 s on 4 vCPUs (AMD EPYC).", "r²SCAN+SOC single point with density of states (6 atoms, 6×6×6 k-mesh, 12×12×12 k-mesh for the density of states): 20 s on 16 vCPUs (AMD EPYC).", "Together these used 2.0 vCPU-hours."]}}